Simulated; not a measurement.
{"formula": "BaMnGa2Ge", "space_group": "P4/mmm", "property": "altermagnetism and spin splitting", "method": {"name": "r²SCAN", "program": "dft", "known_error": "Its classing of a given order agreed with a second analysis for all 137 antiferromagnets in our tests, so it is as sure as the calculated order and structure."}, "notes": ["The remaining notes are on the crystal's structure and ground state.", "r²SCAN can give a metal moments that are too large, or that the real one lacks, and can choose the wrong order."], "values": {"is_altermagnet": false, "largest_spin_moment_within_a_sphere_μB": 2.5}, "structure": {"cell": {"a": 4.819, "c": 4.758}, "sites": [["Ba", "1a", 0, 0, 0], ["Mn", "1d", 0.5, 0.5, 0.5], ["Ga", "2e", 0, 0.5, 0.5], ["Ge", "1c", 0.5, 0.5, 0]], "relaxed_in": "r²SCAN", "starting_structure": "a calculated one from the Alexandria database"}, "ground_state": {"method": "r²SCAN", "program": "dft", "energy_above_hull_meV_per_atom": 161, "magnetic_order": "antiferromagnetic"}, "notes_on_the_results": {"notes": ["In the calculated order, spins are opposed in all of the Mn–Mn pairs at 4.76 Å and in all at 4.82 Å. The real crystal's pattern can be another.", "It isn't an altermagnet, since a translation takes one spin's atoms to the other's, which makes the two spins' bands the same at every k-point. None of the orders that were searched is one."]}}